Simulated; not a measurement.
{"formula": "CuMg2GaSe4", "space_group": "I-42m", "property": "band gap under pressure", "method": {"name": "r²SCAN, from cells of slightly less and more volume with the shape and atoms relaxed, at 0 K", "program": "dft", "known_error": "In our tests of r²SCAN on nine mostly stiff crystals without moments, the gap's dE/d ln V was on average 1.0 eV from the measured one and its dE/dP 7 meV per GPa, though a soft crystal's error per GPa can be many times that."}, "notes": ["The remaining notes are on the crystal's structure and ground state.", "r²SCAN puts Cu's and Ag's filled d levels too high, so such a compound's gap is typically 0.6 to 1.1 eV too narrow, and can close."], "values": {"gap_slope_with_pressure_meV_per_GPa": 77.1, "gap_slope_with_log_volume_eV": -4.45, "least_direct_gap_slope_with_log_volume_eV": -4.45, "hydrostatic_bulk_modulus_GPa": 57.7}, "structure": {"cell": {"a": 5.779, "c": 11.509}, "sites": [["Cu", "2a", 0, 0, 0], ["Mg", "4d", 0, 0.5, 0.25], ["Ga", "2b", 0, 0, 0.5], ["Se", "8i", 0.2481, 0.2481, 0.3837]], "relaxed_in": "r²SCAN", "starting_structure": "a calculated one, made by putting other elements into a structure from the Materials Project or the Crystallography Open Database and relaxing it with the learned potential PET-OMat"}, "ground_state": {"method": "r²SCAN", "program": "dft", "energy_above_hull_meV_per_atom": 30, "band_gap_eV": 1.43, "magnetic_order": "none"}, "notes_on_the_results": {"notes": ["With 2% less and more volume (steps of 0.02 in ln V), and the shape and atoms relaxed, the pressure changes by +1.20 and −1.10 GPa, which is a bulk modulus of 57.7 GPa. Each 1% of volume changes a by 0.35% and c by 0.29%.", "The r²SCAN gap changes by +89 meV when squeezed and by −89 meV when stretched, so dE/d ln V is −4.45 eV and dE/dP is 77.1 meV per GPa.", "The gap stays direct, so the least direct gap has nearly the same slope."]}, "run_times": {"this_property": ["r²SCAN relaxation in a fixed cell, 5 runs (8 atoms, 200 k-points): from 13 s (1 step) to 20 s (2 steps) on 4 vCPUs (AMD EPYC), summing to 81 s.", "r²SCAN single point with band energies, 3 runs (8 atoms, 75 k-points, bands at 37 k-points): 8 to 14 s each on 4 vCPUs (AMD EPYC), summing to 34 s.", "Together these used 7.7 vCPU-minutes."]}}